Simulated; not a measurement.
{"title": "Selective deposition: a molecule's loss from a full layer of Hthd [2,2,6,6-tetramethyl-3,5-heptanedione (enol)] on amorphous Al₂O₃ with 7.2 OH per nm², by heat", "notation": "A star marks what is bound to the surface. Where an atom or a bond is called the face's, it may be the layer's.", "scope": "Only a few sorts of loss were searched, and “the by-product” is whatever leaves the layer. The molecule's going back as it came isn't among them. A step that takes a proton of the face's was tried only for a molecule with one nearby. No other isomer of what leaves was searched.", "series": [{"series": "Selective deposition: a molecule's loss from a layer of Hthd [2,2,6,6-tetramethyl-3,5-heptanedione (enol)] on each surface, by heat", "what_changes": "the surface"}, {"series": "Selective deposition: a molecule's loss from a layer of each inhibitor on amorphous Al₂O₃ with 7.2 OH per nm², by heat", "what_changes": "the inhibitor"}], "method": {"slab": "The slab was cut from a glass that the learned potential PET-MAD-S 1.6 quenched from the melt, and that r²SCAN+rVV10 relaxed to zero stress. Its lower part is held, and carries three split water molecules. That potential placed the water, and annealed the slab, and r²SCAN+rVV10 then chose among several forms. It carries a layer of C₁₁H₁₉O₂ from Hthd, held by O–Al bonds, in place of some of the face's OH (Hthd + OH* → C₁₁H₁₉O₂* + H₂O), with 2 in the cell, or 1.8 per nm². Learned potentials proposed that packing, and it's full by our own criterion. For each sort of loss up to three molecules were tried, from the half that the potential finds better held (or the nearest pairs, for a disulfide), and the easiest is given. A weaker one may go sooner, and the last ones later. For this record DFT relaxed all but the 52 held atoms of the slab's 171 (Al₃₆C₂₂H₅₀O₆₃), in a periodic cell of 10.36 by 10.70 Å at 90° (1.11 nm²) that is 32.5 Å high.", "dft": "Plane-wave PAW DFT, with a cutoff of 540 eV (around which the plane waves fade out), the Γ point alone, Gaussian smearing of 0.01 eV and a dipole correction. Each gas is one molecule in a box, at the same cutoff. Structures were converged on r²SCAN+rVV10's own forces, to 0.03 eV/Å unless a doubt says otherwise, by our optimiser, in which a learned potential only chooses the next point. Each energy is then a single point with a search for lower electronic states, magnetic ones included. The values in HSE06-D3(BJ), optB88-vdW, rev-vdW-DF2 and ωB97M-V are such single points on r²SCAN+rVV10's structures, and not those methods' own minima or saddles.", "search_for_reactions": "The sorts of reaction were chosen by rule, from the molecule's groups and the face's sites. Each was searched with the potential PET-MAD (PET-MAD-S 1.6, learned from r²SCAN without spin), with D3(BJ) added, from many conformers at a few sites of each kind, by climbing from half-made bonds and by driving them. DFT followed the likeliest paths of the likeliest sorts, going by their tops and by how firmly their products are held. A product is its own path's, and a lower one may lie at another site. A saddle has a negative curvature in DFT, and was followed down on both sides. No barrier was searched for between the layer and a path's own start. A lower path, or another reaction altogether, may exist.", "warnings": "The optimiser's points go through the program's interface for dynamics, which can warn of a trajectory's energy whenever the search jumps to an unrelated structure. A real change of electronic state at a given structure shows against its single point, and is then listed as a doubt.", "states": "All of these are r²SCAN+rVV10's, unless a key names another method. An atom's number is its place in the cell, and a bonded neighbour is any atom within about 1.3 times the sum of the covalent radii, which at a saddle can be a mere contact. Energies count from the surface before the step, with any arriving gas far away. An imaginary wavenumber is from DFT's curvature along a direction that the optimiser's model gave, so its size is a lower limit. A slab's gap and edges are those of the whole thin slab at its k-points, surface states and underside included, so they aren't the material's own. Where a molecule has no bound empty level, its LUMO is a state of its box. The dipole is the whole cell's, and is positive where its positive end is on top. Lists of vibrations hold the other atoms still, and so can give a smaller imaginary one. Positions are those of the molecule and the atoms that hold it, with the vacuum along +z."}, "known_errors": ["This method's transition states missed our check against measurements: r²SCAN+rVV10 put 18 of 19, mostly of small molecules on silicon and metals, lower against the gas than experiments do, and was off by 0.38 eV on average (76% of their mean size, or 3.7 decades in a rate at 250 °C), and rev-vdW-DF2 by 0.30 eV (59%). A second check judged r²SCAN+rVV10's mean errors by pass marks that we fixed beforehand. Its measurements are mostly of small molecules, and its desorptions mostly of weakly bound ones, near 200 K. The 55 free-energy barriers to desorption from metals were 22% off, mostly too high, which passes, but is no better than guessing one value for all (rev-vdW-DF2 was 30% off, mostly too low, and misses). Without Au and Ag r²SCAN+rVV10's error is 32%, which would miss. The 31 on bare oxides and graphite were 18% off, which passes (rev-vdW-DF2 was 29% off, and misses). The 20 prefactors of desorption were 1.5 decades off, mostly too high, which only just passes, but is no better than guessing one value for all. The 16 free-energy barriers to a first reaction on metals were 26% off, mostly too low, which misses (rev-vdW-DF2 was 26% off, mostly too low, and misses). The 14 free-energy barriers to a layer's decomposition on metals were 51% off, mostly too high, which misses, and is no better than guessing one value for all (rev-vdW-DF2 was 50% off, and misses). The worst was four times too high, in a perfect layer that left its fragments no free site, and 3 more layers gave no value. The 10 chances that a precursor reacts at a collision were 4.2 decades off, too high in 8, which misses, and is no better than guessing one value for all (rev-vdW-DF2 was 4.0 decades off, too high in 8, and misses). About half of those references are our estimates from the dose that saturates a face, whereas the calculation is for its best site. The 12 chances that H₂ or CH₄ reacts at a collision with a metal were 1.6 decades off, too high in 12, which passes (rev-vdW-DF2 was 1.0 decades off, too high in 10, and passes). The 43 full layers' densities were 27% off, which misses. On metals the outcome was right for 42 of 43 molecules that react on heating, and 18 of 27 that leave whole, which misses. Another 5 of its slowest cases hadn't ended. No rate was checked for a precursor of Mo, Ru or Hf, on a native oxide, or for any precursor on a layer.", "Outside the rates, energies are electronic ones, extrapolated to no smearing, with no zero-point, thermal or entropy terms and no spin–orbit coupling. They hold for this slab and coverage, and the slab's size wasn't varied for this case.", "The layer is one small, perfect patch, and its neighbours' rearranging adds noise to every energy. A molecule beside a gap, a step or an earlier loss may go much sooner. One that has made further bonds to the face or to its neighbours, which this layer leaves out, may go much later.", "These are calculated steps on ideal slabs, and no forecast of whether or where a film grows, even where the methods agree. A rule that we built on such steps called 22 of 50 published cases of selective deposition rightly (44%), where always saying “no selectivity” gets 25.", "The Al₂O₃ slab isn't in its lowest form. The values here count from the slab as it was prepared, unless they say otherwise."], "doubts": ["This is one patch of 1.1 nm² of one glass, whose sites differ from each other and from other patches'."], "reactions": [{"sort": "leaving with a proton of the face's", "equation": "C₁₁H₁₉O₂* + H* → Hthd", "reacting_bonds": {"where_the_path's_search_began": "with the proton of an OH bonded to two Al, for the first molecule that was tried", "bonds_to_form": ["H101–O113"], "bonds_to_break": ["O100–H101"], "bonds_free_to_break_or_stay": ["O113–Al75", "O116–Al75"]}, "outcome": "One saddle was found on the path.", "doubts": ["Some of these results are doubtful; see the notes after them."], "values": [{"quantity": "energy of the highest saddle, from the surface before it", "eV": {"r²SCAN+rVV10": 1.41, "HSE06-D3(BJ)": 1.41, "optB88-vdW": 1.36, "rev-vdW-DF2": 1.33, "ωB97M-V": 1.45}, "agreement": "The slab's 5 methods with dispersion agree on the sign, and span 0.12 eV, or 9% of r²SCAN+rVV10's value."}, {"quantity": "reaction energy with all the products on the surface, from the surface before it", "eV": {"r²SCAN+rVV10": 1.37, "HSE06-D3(BJ)": 1.38, "optB88-vdW": 1.31, "rev-vdW-DF2": 1.3, "ωB97M-V": 1.38}, "agreement": "The slab's 5 methods with dispersion agree on the sign, and span 0.08 eV, or 6% of r²SCAN+rVV10's value."}, {"quantity": "reaction energy with the by-product in the gas, from the surface before it"}, {"quantity": "desorption energy of the by-product, which includes the surface's relaxation afterwards, with no barrier searched for", "eV": {"HSE06-D3(BJ)": 1.4, "optB88-vdW": 1.9, "rev-vdW-DF2": 1.37, "ωB97M-V": 1.69}}], "states": [{"state": "the path's start", "is": "a minimum", "energy_eV": 0.0, "lengths_Å": {"H101–O113": 2.36, "O100–H101": 0.96, "O113–Al75": 1.9, "O116–Al75": 1.84}}, {"state": "the saddle", "is": "a saddle", "energy_eV": 1.41, "lengths_Å": {"H101–O113": 0.98, "O100–H101": 2.29, "O113–Al75": 3.34, "O116–Al75": 1.86}, "angles_deg": {"O100–H101–O113": 113, "Al75–O113–H101": 17}, "imaginary_wavenumber_per_cm": 137, "bonded_neighbours_Å": {"Al75": "O100 1.75, O90 1.77, O77 1.84, O116 1.86, O79 2.29", "O100": "Al75 1.75, Al84 1.75", "H101": "O113 0.98", "O113": "H101 0.98, C112 1.31", "O116": "C115 1.28, Al75 1.86"}, "bader_charges_e": {"Al75": 2.58, "O100": -1.68, "H101": 0.63, "O113": -1.17, "O116": -1.36}, "gap_eV": {"r²SCAN+rVV10": 2.62, "HSE06-D3(BJ)": 3.44}, "dipole_e_Å": 0.43, "other_bonds_since_the_reactants": "Al75–O79 formed"}, {"state": "the path's end", "is": "a minimum", "energy_eV": 1.37, "lengths_Å": {"H101–O113": 0.98, "O100–H101": 2.85, "O113–Al75": 3.16, "O116–Al75": 1.87}, "bonded_neighbours_Å": {"Al75": "O100 1.74, O90 1.77, O77 1.84, O116 1.87, O79 2.35", "O100": "Al75 1.74, Al84 1.75", "H101": "O113 0.98", "O113": "H101 0.98, C112 1.31", "O116": "C115 1.28, Al75 1.87"}, "bader_charges_e": {"Al75": 2.58, "O100": -1.68, "H101": 0.63, "O113": -1.17, "O116": -1.36}, "gap_eV": {"r²SCAN+rVV10": 2.61, "HSE06-D3(BJ)": 3.43}, "dipole_e_Å": 0.44}, {"state": "the surface after the step", "is": "a minimum", "bonded_neighbours_Å": {"Al75": "O100 1.71, O90 1.75, O77 1.82, O67 1.90", "O100": "Al75 1.71, Al84 1.75"}, "bader_charges_e": {"Al75": 2.56, "O100": -1.68}, "gap_eV": {"r²SCAN+rVV10": 3.79, "HSE06-D3(BJ)": 4.53}, "band_edges_from_the_vacuum_eV": {"r²SCAN+rVV10": {"highest_filled": -5.88, "lowest_empty": -2.09}, "HSE06-D3(BJ)": {"highest_filled": -6.33, "lowest_empty": -1.79}}, "dipole_e_Å": -0.19, "other_bonds_since_the_reactants": "O67–Al75 formed, and O74–Al83 parted"}, {"state": "the leaving gas", "is": "a molecule of C₁₁H₂₀O₂", "lengths_Å": {"H101–O113": 1.03}, "bonded_neighbours_Å": {"H101": "O113 1.03", "O113": "H101 1.03, C112 1.32", "O116": "C115 1.25"}, "bader_charges_e": {"H101": 0.65, "O113": -1.2, "O116": -1.2}, "homo_lumo_gap_eV": {"r²SCAN+rVV10": 4.04, "HSE06-D3(BJ)": 4.93}}], "vibrations_at_its_top": {"method": "r²SCAN+rVV10, harmonic, with imaginary wavenumbers written as negative", "moving_atoms": "C11H20O3", "zero_point_energy_less_the_reactants_eV": -0.0, "wavenumbers_per_cm": [3572, 3258, 3144, 3128, 3111, 3109, 3105, 3099, 3099, 3096, 3096, 3094, 3084, 3080, 3026, 3024, 3021, 3013, 3012, 3006, 1589, 1555, 1516, 1509, 1499, 1495, 1488, 1484, 1482, 1475, 1474, 1465, 1462, 1460, 1436, 1419, 1409, 1383, 1379, 1375, 1371, 1369, 1275, 1269, 1242, 1232, 1209, 1205, 1187, 1124, 1049, 1047, 1037, 1033, 967, 966, 957, 951, 947, 940, 935, 881, 825, 823, 782, 742, 729, 644, 631, 603, 563, 505, 480, 467, 400, 381, 375, 370, 350, 337, 318, 308, 301, 283, 274, 267, 259, 239, 227, 208, 207, 175, 131, 108, 100, 78, 72, 49, 42, 32, 29, -151]}, "positions_Å": {"the saddle": "Al75 8.90 2.47 15.70; O77 9.44 0.88 14.95; O79 10.65 2.93 14.29; Al84 8.01 0.06 15.74; O90 8.67 4.19 15.34; O100 7.50 1.63 16.32; H101 8.13 3.19 17.88; C108 6.30 0.77 19.91; C109 7.25 1.79 20.60; C110 7.97 1.11 21.76; C111 6.43 2.98 21.12; C112 8.18 2.23 19.49; O113 7.62 3.12 18.71; C114 9.45 1.72 19.31; C115 10.32 2.05 18.26; O116 9.92 2.71 17.24; C117 11.80 1.71 18.32; C118 12.18 0.78 19.47; C119 12.53 3.07 18.48; C120 12.24 1.07 17.00; H121 5.56 0.43 20.64; H122 6.86 -0.09 19.53; H123 5.79 1.23 19.06; H124 8.70 1.78 22.22; H125 8.48 0.20 21.44; H126 7.24 0.83 22.52; H127 7.08 3.73 21.58; H128 5.73 2.63 21.87; H129 5.87 3.46 20.32; H130 9.82 1.07 20.08; H131 11.67 -0.18 19.38; H132 13.25 0.59 19.43; H133 11.96 1.22 20.44; H134 13.60 2.89 18.52; H135 12.32 3.72 17.63; H136 12.23 3.57 19.40; H137 13.32 0.92 17.04; H138 12.04 1.74 16.16; H139 11.76 0.11 16.84", "the surface after the step": "O67 7.54 2.80 13.41; Al75 8.33 2.47 15.10; O77 9.31 0.97 14.83; Al84 7.95 0.05 15.70; O90 8.72 4.17 15.26; O100 7.25 1.59 16.11"}, "notes_on_the_results": {"doubts": ["In the saddle the molecule comes within 2.9 Å of its periodic image, so the values are those of a crowded layer."]}}], "run_times": ["r²SCAN+rVV10 relaxation, with the learned potential PET-MAD choosing the steps, 2 runs (138 to 171 atoms): 121 to 184 s each on 16 vCPUs (AMD EPYC, Intel Xeon).", "r²SCAN+rVV10 single point, with a search for lower electronic states, 6 runs (138 to 171 atoms): 41 to 254 s each on 16 vCPUs (AMD EPYC, Intel Xeon).", "search for the step's paths with the learned potential PET-MAD and D3(BJ) (171 atoms): 8,232 s on 32 vCPUs (AMD EPYC).", "r²SCAN+rVV10 search for saddles and their ends in the DFT code, with the learned potential PET-MAD choosing the steps (171 atoms): 2,669 s on 16 vCPUs (Intel Xeon).", "r²SCAN+rVV10 relaxation of a molecule in the DFT code, with the learned potential PET-MAD choosing the steps (33 atoms): 133 s on 16 vCPUs (Intel Xeon).", "r²SCAN+rVV10 single point of a molecule in the DFT code, with a search for lower electronic states (33 atoms): 126 s on 16 vCPUs (Intel Xeon).", "rev-vdW-DF2 single point of a molecule in the DFT code, with a search for lower electronic states (33 atoms): 36 s on 16 vCPUs (AMD EPYC).", "optB88-vdW single point of a molecule in the DFT code, with a search for lower electronic states (33 atoms): 33 s on 16 vCPUs (AMD EPYC).", "HSE06-D3(BJ) single point of a molecule in the DFT code, with a search for lower electronic states (33 atoms): 36 s on 16 vCPUs (AMD EPYC).", "ωB97M-V single point of a molecule in the DFT code, with a search for lower electronic states (33 atoms): 92 s on 16 vCPUs (AMD EPYC).", "rev-vdW-DF2 single point, with a search for lower electronic states (171 atoms): 36 s on 16 vCPUs (AMD EPYC).", "optB88-vdW single point, with a search for lower electronic states (171 atoms): 56 s on 16 vCPUs (AMD EPYC).", "HSE06-D3(BJ) single point, with a search for lower electronic states (171 atoms): 235 s on 16 vCPUs (AMD EPYC).", "ωB97M-V single point, with a search for lower electronic states (171 atoms): 743 s on 16 vCPUs (AMD EPYC).", "rev-vdW-DF2 single points on 3 structures in the DFT code, with a search for lower electronic states (171 atoms): 181 s on 16 vCPUs (Intel Xeon).", "optB88-vdW single points on 3 structures in the DFT code, with a search for lower electronic states (171 atoms): 429 s on 16 vCPUs (Intel Xeon).", "HSE06-D3(BJ) single points on 3 structures in the DFT code, with a search for lower electronic states (171 atoms): 741 s on 16 vCPUs (Intel Xeon).", "ωB97M-V single points on 3 structures in the DFT code, with a search for lower electronic states (171 atoms): 1,447 s on 16 vCPUs (AMD EPYC).", "r²SCAN+rVV10 force constants by finite differences in the DFT code, 11 runs (33 to 171 atoms): 91 to 5,455 s each on 16 vCPUs (AMD EPYC, Intel Xeon)."]}